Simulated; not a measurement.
{"material": "amorphous Ta₅₅Hf₂₇Zr₁₀Nb₈ oxide", "family": "optical oxide films and glasses", "design": {"base": "Ta", "second": "Hf", "second_percent": 27, "third": "Nb", "third_percent": 8, "fourth": "Zr", "fourth_percent": 10}, "nominal_atomic_percent": {"Hf": 8.14, "Nb": 2.41, "O": 69.83, "Ta": 16.59, "Zr": 3.02}, "method": "One cell of this glass, which learned potentials quenched from the melt and DFT then relaxed. One cell's values scatter about the glass's. Springs kept the hot anions from pairing. So fast a quench leaves more disorder than a real glass has, and the composition may really crystallise or unmix. VASP then calculated the cells in r²SCAN+rVV10 at one k-point, without spin. A cell counts as relaxed if no force is over 0.15 eV/Å. A learned potential proposes how the ions follow a strain or a field, and directions in which it slides are pinned. That can leave one cell's modulus a fifth too high. The moduli are Voigt's averages, an upper bound. Neighbours are counted within 1.32 times the cation's usual distance to its three nearest anions, and their means are over the cations. The mean bond length averages each kind of bond's median. The formation energy is from the elements' crystals and molecules, whose runs had their own cutoff and k-meshes, with no correction. The electrons' responses are plain r²SCAN's. The spectrum is of independent electrons on a finer mesh, with the empty bands raised by HSE06's shift. Tauc's line is fitted where α is 30,000 to 200,000 per cm, and no gap is given where it ends well below the cells' lowest transitions. The index is at 633 nm, from ε∞ in a finite field, with that spectrum's dispersion.", "check_against_measurements": {"summary": "Against measurements on dense films and bulk glasses of oxides and oxynitrides, this method's mean error, and its root-mean-square error in a change, were: density 1% low and 5% (45 cases); Young's modulus 18% low and 21% (29 cases); index 1% high and 3% (34 cases); dielectric constant κ 3% low and 37% (76 cases); Tauc gap 13% low and 23% (31 cases, and 1 with no value). Over amorphous materials of all sorts, they were 1% high and 2% for 50 bond lengths, and 1% high and 13% for 53 coordination numbers. No formation energy or thermal conductivity was compared.", "properties": {"density": {"bar": "met", "least_change_taken_as_resolved": "12%"}, "Young's modulus": {"bar": "missed, with an error in a change of 21% (23% among films), against a bar of 11% and 64% for predicting no change", "least_change_taken_as_resolved": "26%"}, "refractive index": {"bar": "missed, with an error in a change of 4.1% among films, against a bar of 3.5% and 19% for predicting no change", "least_change_taken_as_resolved": "7%"}, "dielectric constant κ": {"bar": "missed, with an error in a change of 37% (45% among films), against a bar of 15% and 90% for predicting no change", "least_change_taken_as_resolved": "57%"}, "Tauc gap": {"bar": "missed, with an error in a change of 23%, against a bar of 9% and 39% for predicting no change", "least_change_taken_as_resolved": "26%"}, "mean bond length": {"bar": "missed, with an error in a change of 2.7% among films, against a bar of 2% and 22% for predicting no change", "least_change_taken_as_resolved": "4%"}, "mean coordination number": {"bar": "missed, with an error in a change of 13% (15% among films), against a bar of 10% and 69% for predicting no change", "least_change_taken_as_resolved": "17%"}}}, "atoms_in_the_cell": {"Hf": 8, "Nb": 2, "O": 67, "Ta": 16, "Zr": 3}, "density_g_per_cm3": 7.582, "youngs_modulus_gpa": 115.045, "mean_coordination": 5.897, "mean_bond_length_angstrom": 2.021, "formation_energy_ev_per_atom": -3.267, "static_dielectric_constant": 17.948, "refractive_index": 2.12, "tauc_gap_ev": 4.741, "bulk_modulus_gpa": 94.616, "shear_modulus_gpa": 44.339, "electronic_dielectric_constant": 4.321, "hse06_gap_between_levels_at_gamma_ev": 4.853, "failures": [], "structure_from_the_learned_potential": {"cubic_cell_side_angstrom": 10.888, "positions_angstrom": {"Hf": [[4.689, 4.897, 3.148], [3.855, 0.109, 7.285], [2.955, 2.977, 9.673], [9.129, 5.143, 1.256], [7.763, 3.693, 4.969], [1.217, 6.894, 2.107], [7.432, 0.058, 6.135], [10.1, 9.795, 3.321]], "Nb": [[0.183, 1.906, 1.29], [6.199, 3.271, 0.107]], "O": [[3.821, 9.881, 0.586], [8.39, 10.366, 2.232], [3.513, 3.711, 7.798], [7.657, 7.241, 9.708], [3.704, 1.615, 0.24], [0.22, 5.788, 0.746], [9.745, 3.984, 5.197], [1.225, 0.431, 0.381], [10.69, 8.426, 6.775], [6.688, 10.79, 4.329], [7.941, 1.957, 5.974], [2.888, 5.661, 2.838], [7.223, 7.152, 5.291], [5.777, 0.679, 7.079], [9.734, 1.373, 10.768], [6.461, 5.026, 4.104], [5.257, 0.651, 2.087], [10.548, 10.655, 8.382], [4.961, 3.452, 1.715], [5.652, 6.792, 2.517], [2.542, 1.124, 8.778], [0.987, 10.064, 4.531], [2.932, 0.424, 3.258], [9.034, 8.064, 4.064], [8.257, 7.251, 1.577], [6.184, 9.102, 0.893], [7.823, 4.286, 7.072], [9.545, 9.276, 10.577], [4.87, 6.95, 10.683], [9.325, 5.171, 9.937], [5.668, 1.887, 9.469], [7.345, 10.227, 10.002], [4.277, 8.995, 3.066], [10.605, 0.841, 2.677], [2.052, 9.706, 7.08], [3.229, 1.61, 6.12], [7.253, 3.798, 9.395], [7.255, 4.576, 0.907], [7.755, 9.163, 7.077], [8.878, 6.579, 7.308], [0.11, 4.242, 7.988], [0.237, 8.575, 2.232], [7.609, 2.396, 3.384], [9.362, 10.223, 5.371], [5.926, 5.847, 8.329], [1.036, 3.229, 10.318], [6.971, 1.633, 0.735], [5.713, 3.241, 6.09], [0.489, 6.818, 9.006], [3.945, 5.242, 5.136], [1.631, 6.551, 6.509], [2.328, 7.812, 4.198], [1.911, 2.591, 1.942], [9.984, 3.42, 1.578], [0.546, 5.909, 3.786], [8.688, 5.345, 3.252], [1.731, 9.07, 9.543], [3.988, 2.99, 3.879], [4.1, 9.842, 5.633], [8.197, 1.053, 8.248], [2.435, 5.168, 9.678], [1.804, 3.991, 5.45], [0.213, 1.668, 6.358], [3.325, 7.286, 8.271], [4.619, 4.18, 10.173], [2.75, 7.611, 1.102], [4.37, 10.338, 9.151]], "Ta": [[7.454, 6.739, 3.476], [4.282, 5.981, 9.271], [1.521, 7.927, 7.89], [8.839, 8.056, 6.097], [0.463, 5.053, 9.753], [4.498, 8.165, 1.401], [2.945, 9.657, 4.241], [3.622, 1.884, 2.31], [7.081, 0.762, 2.705], [7.85, 5.558, 8.547], [3.854, 3.367, 5.967], [9.188, 0.093, 9.588], [0.208, 3.482, 6.29], [2.11, 5.998, 4.787], [7.903, 8.499, 0.11], [2.522, 10.579, 10.195]], "Zr": [[6.823, 2.491, 7.819], [5.548, 0.142, 10.714], [0.253, 10.528, 6.445]]}}, "structure_relaxed_by_dft": {"cubic_cell_side_angstrom": 10.864, "positions_angstrom": {"Hf": [[4.694, 4.894, 3.124], [3.863, 0.085, 7.261], [2.973, 2.968, 9.652], [9.103, 5.179, 1.27], [7.762, 3.709, 4.954], [1.224, 6.919, 2.103], [7.426, 0.071, 6.14], [10.06, 9.799, 3.311]], "Nb": [[0.172, 1.938, 1.284], [6.194, 3.273, 0.118]], "O": [[3.799, 9.861, 0.597], [8.349, 10.284, 2.155], [3.525, 3.703, 7.78], [7.651, 7.22, 9.734], [3.678, 1.588, 0.251], [0.209, 5.807, 0.754], [9.735, 4.025, 5.199], [1.183, 0.432, 0.373], [10.672, 8.418, 6.781], [6.714, 10.753, 4.316], [7.933, 1.97, 5.953], [2.913, 5.69, 2.794], [7.233, 7.071, 5.345], [5.757, 0.713, 7.047], [9.691, 1.419, 10.725], [6.441, 5.009, 4.083], [5.252, 0.631, 2.097], [10.564, 10.681, 8.359], [4.93, 3.43, 1.702], [5.642, 6.792, 2.52], [2.549, 1.12, 8.751], [0.957, 10.063, 4.494], [2.961, 0.399, 3.306], [8.977, 8.068, 4.064], [8.245, 7.244, 1.602], [6.142, 9.082, 0.882], [7.821, 4.289, 7.056], [9.548, 9.274, 10.525], [4.859, 6.918, 10.67], [9.308, 5.145, 9.933], [5.633, 1.896, 9.453], [7.339, 10.219, 9.99], [4.212, 8.933, 3.079], [10.508, 0.862, 2.656], [2.076, 9.666, 6.96], [3.219, 1.584, 6.1], [7.243, 3.799, 9.386], [7.233, 4.583, 0.932], [7.722, 9.147, 7.1], [8.898, 6.585, 7.341], [0.122, 4.182, 8.019], [0.199, 8.577, 2.214], [7.601, 2.387, 3.375], [9.331, 10.192, 5.374], [5.924, 5.835, 8.305], [1.068, 3.21, 10.374], [6.955, 1.62, 0.725], [5.709, 3.246, 6.064], [0.515, 6.77, 8.987], [3.941, 5.228, 5.096], [1.597, 6.516, 6.462], [2.244, 7.794, 4.163], [1.899, 2.559, 1.994], [9.964, 3.451, 1.582], [0.55, 5.821, 3.714], [8.664, 5.33, 3.27], [1.72, 9.073, 9.458], [4.001, 2.978, 3.873], [4.186, 9.773, 5.638], [8.159, 1.035, 8.197], [2.439, 5.132, 9.654], [1.814, 3.966, 5.439], [0.196, 1.667, 6.308], [3.31, 7.249, 8.227], [4.623, 4.174, 10.149], [2.715, 7.611, 1.031], [4.367, 10.312, 9.135]], "Ta": [[7.44, 6.735, 3.496], [4.271, 5.962, 9.237], [1.5, 7.892, 7.849], [8.808, 8.046, 6.108], [0.464, 5.021, 9.769], [4.469, 8.138, 1.396], [2.935, 9.622, 4.3], [3.622, 1.862, 2.323], [7.083, 0.749, 2.685], [7.843, 5.555, 8.55], [3.843, 3.351, 5.939], [9.183, 0.113, 9.555], [0.206, 3.48, 6.292], [2.099, 5.953, 4.742], [7.901, 8.514, 0.138], [2.499, 10.567, 10.18]], "Zr": [[6.806, 2.509, 7.79], [5.525, 0.133, 10.694], [0.262, 10.516, 6.415]]}}, "run_times": ["melt and quench on the learned potential PET-MAD-S 1.6 (with VASP's single points, to correct its pressure), 6 runs (96 to 103 atoms): 5,649 to 7,547 s each on 4 vCPUs (AMD EPYC).", "r²SCAN+rVV10 relaxation in VASP, 6 runs (96 to 103 atoms): 512 to 1,317 s each on 16 vCPUs (AMD EPYC, Intel Xeon).", "r²SCAN response to a field in VASP, 4 runs (96 to 103 atoms): 1,163 to 2,489 s each on 16 vCPUs (AMD EPYC, Intel Xeon).", "r²SCAN+rVV10 force constants in VASP, 4 runs (96 to 103 atoms): 473 to 1,091 s each on 16 vCPUs (AMD EPYC, Intel Xeon).", "r²SCAN+rVV10 elastic constants in VASP, 6 runs (96 to 103 atoms): 1,268 to 1,476 s each on 16 vCPUs (AMD EPYC, Intel Xeon).", "HSE06 levels in VASP, 4 runs (96 to 103 atoms): 218 to 370 s each on 16 vCPUs (AMD EPYC, Intel Xeon).", "r²SCAN optical spectrum in VASP, 4 runs (96 to 103 atoms): 590 to 876 s each on 16 vCPUs (AMD EPYC, Intel Xeon)."]}